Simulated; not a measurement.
{"formula": "CaPuGe2O7", "space_group": "C2", "property": "Bader charges", "method": {"name": "r²SCAN+U (U = 1 eV on Pu), with Bader's analysis of the density", "program": "our DFT code", "known_error": "In our tests on over 100 crystals, our DFT code's and VASP's mean charges of an element differed by 0.01 e in the median, and by about 0.3 e at most, in perchlorates, where our DFT code's match a calculation with all the electrons."}, "notes": ["Sites are numbered by element in the order of the structure's list, and are given only where an element's atoms differ by 0.05 e or more.", "A Bader charge is not an oxidation state: in a salt it's usually smaller, and in an alloy it also counts how the atoms share the space.", "Our own script averages the atoms' charges, and gives any maximum of the density on a bond between two like atoms of a non-metal or metalloid to those atoms.", "The values leave out spin–orbit coupling.", "The remaining notes are on the crystal's structure and ground state.", "r²SCAN+U can choose the wrong magnetic order, or give one to a crystal that really has none."], "caution": "The crystal's structure or ground state is in some doubt; see the notes after the results.", "values": {"mean_charges_e": {"Ca": 1.65, "Pu": 2.57, "Ge": 2.5, "O": -1.32}, "charges_of_unlike_sites_e": {"O1": -1.35, "O2": -1.31, "O3": -1.31, "O4": -1.32}, "mean_basin_volumes_Å3": {"Ca": 12.7, "Pu": 16.9, "Ge": 7.8, "O": 16.3}}, "structure": {"cell": {"a": 7.101, "b": 9.27, "c": 4.955, "beta": 102.38}, "sites": [["Ca", "2a", 0, 0, 0], ["Pu", "2a", 0, 0.6131, 0], ["Ge", "4c", 0.2196, 0.2931, 0.4138], ["O", "2b", 0, 0.245, 0.5], ["O", "4c", 0.1102, 0.8021, 0.2748], ["O", "4c", 0.2093, 0.4518, 0.2221], ["O", "4c", 0.2439, 0.6431, 0.7854]], "relaxed_in": "r²SCAN+U (U = 1 eV on Pu)", "starting_structure": "a calculated one from the Alexandria database"}, "ground_state": {"method": "r²SCAN+U", "program": "our DFT code", "energy_above_hull_meV_per_atom": 60, "magnetic_order": "ferromagnetic", "kind_of_order_is_decided_in_this_method": false}, "notes_on_the_results": {"notes": ["The remaining notes are on the crystal's structure and ground state.", "The ground state's moments on plutonium are the spins alone, without the orbital moments that spin–orbit coupling brings. The real moments on plutonium, and their order, may be quite different, or they may vanish.", "The magnetic order is undecided, since the lowest states are too close to rank with confidence.", "The gap depends on the order: in r²SCAN+U and on the same k-points, another state, with opposed spins and no net moment, has a gap that is 0.11 eV wider.", "An order of the f orbitals strains the crystal by up to 0.5% and shifts atoms by up to 0.06 Å, which is averaged out in the structure that is given."]}, "run_times": {"this_property": ["Our DFT code, r²SCAN+U single point with Bader charges (11 atoms, 288 k-points, spin-polarised): 52 s on 16 vCPUs (Intel Xeon)."]}}